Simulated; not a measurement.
{"formula": "RbTlNpTe3", "space_group": "P2_1/m", "property": "orbital make-up of the electronic states", "method": {"name": "r²SCAN+rVV10, with Löwdin's projections of the states", "program": "our DFT code", "known_error": "In our tests on 61 crystals, our DFT code and VASP agreed within 0.05 eV on a centre and 1 point on a share nine times in ten, but another choice of orbitals often changes a share by 10 to 60% of itself, and typically moves a centre by 0.1 eV, or by 0.3 for an early metal's d and 0.7 for a metal's p."}, "notes": ["Our DFT code projects the states on free atoms' orbitals, made orthogonal by Löwdin's method, and our own script averages over energy, so counts and shares are approximate.", "A shell's centre is the mean energy of the middle 80% of its filled states, over all its element's atoms, and its marks are the means around their 10% and 90% points. Its count includes its share of the bonds, so a formally empty shell has one too.", "In reality the 5f states of Np are much changed by spin–orbit coupling and by correlation, which are left out, so their figures are only a rough guide.", "Densities of states are of both spins, and are converged to about 5%, except beside narrow peaks and in dips. Those at the Fermi level are averaged over about 0.1 eV, so beside a steep edge they take in its tail.", "The empty d shell of Rb isn't projected on, though those of Ca, Sr and Ba are. So the other atoms' figures take in part of that weight, and can read up to about a fifth higher than they would beside one of those three.", "The rest of the states lies in shells that aren't named, such as most elements' outer s, or in no orbital, as between the atoms. Most metals' empty p shells aren't projected on, so their neighbours' counts and shares take in part of that weight.", "The d shell of Np is wide enough to take in part of the neighbours' states, so its weight in the filled states and at the Fermi level can be too high.", "These states are calculated without spin–orbit coupling, which would split Rb 4p, Te 5p and Tl 6p.", "The remaining notes are on the crystal's structure and ground state.", "A partly filled 5f shell has several states in r²SCAN, and a calculation can end in one that is up to 0.1 eV per atom above the lowest, with another gap and another ranking of the magnetic orders. In our tests, r²SCAN's volumes for metals with moments on uranium, plutonium or americium ran from 6% too small to 15% too large.", "The ground state's moments on neptunium are the spins alone, without the orbital moments that spin–orbit coupling brings. The real moments on neptunium, and their order, may be quite different, and in many such metals they vanish.", "DFT can miss strong correlation in the 5f bands of neptunium, so the real states at the Fermi level may be quite different.", "r²SCAN+rVV10 can give a metal moments that are too large, or that the real one lacks, and can choose the wrong order."], "caution": "The crystal's structure or ground state is in some doubt; see the notes after the results.", "structure": {"cell": {"a": 10.091, "b": 4.409, "c": 10.37, "beta": 103.43}, "sites": [["Rb", "2e", 0.1784, 0.25, 0.2162], ["Tl", "2e", 0.1187, 0.25, 0.5457], ["Np", "2e", 0.6517, 0.25, 0.1618], ["Te", "2e", 0.1296, 0.25, 0.8427], ["Te", "2e", 0.5647, 0.25, 0.8524], ["Te", "2e", 0.6722, 0.25, 0.4632]], "relaxed_in": "r²SCAN+rVV10", "starting_structure": "a calculated one from the Alexandria database"}, "values": {"filled_shells": {"Rb 4p": {"electrons_per_atom": 6.0, "centre_eV": -11.5, "lower_mark_eV": -11.7, "upper_mark_eV": -11.1}, "Tl 6s": {"electrons_per_atom": 1.6, "centre_eV": -5.44, "lower_mark_eV": -8.2, "upper_mark_eV": -1.0}, "Tl 6p": {"electrons_per_atom": 1.6, "centre_eV": null, "lower_mark_eV": null, "upper_mark_eV": -0.8}, "Np 6d": {"electrons_per_atom": 2.2, "centre_eV": null, "lower_mark_eV": null, "upper_mark_eV": -1.2}, "Np 5f": {"electrons_per_atom": 4.1, "centre_eV": -0.84, "lower_mark_eV": -1.7, "upper_mark_eV": -0.4}, "Te 5s": {"electrons_per_atom": 1.7, "centre_eV": -10.41, "lower_mark_eV": -11.5, "upper_mark_eV": -8.7}, "Te 5p": {"electrons_per_atom": 4.4, "centre_eV": -1.92, "lower_mark_eV": -3.3, "upper_mark_eV": -0.8}}, "states_at_the_fermi_level_per_eV_per_atom": 0.25, "mean_states_per_eV_per_atom_in_ranges_from_the_fermi_level": {"−1.5 to 0 eV": 0.96, "−0.3 to 0 eV": 0.37, "0 to 0.3 eV": 0.28, "0 to 1.5 eV": 0.4}, "shares_at_the_fermi_level_percent": {"Te 5p": 43, "Np 5f": 37, "Tl 6s": 8, "Np 6d": 6, "Tl 6p": 3, "the rest": 2}, "states_at_the_fermi_level_per_eV_per_atom_of_its_element": {"Tl 6s": 0.12, "Tl 6p": 0.052, "Np 6d": 0.088, "Np 5f": 0.56, "Te 5s": 0.002, "Te 5p": 0.22}}, "ground_state": {"method": "r²SCAN+rVV10", "program": "our DFT code", "energy_above_hull_meV_per_atom": 76, "magnetic_order": "antiferromagnetic", "kind_of_order_is_decided_in_this_method": false}, "notes_on_the_results": {"notes": ["Part of Tl 6p lies far down, among the s bands, which pull its lower mark down to −10.5 eV, and can pull its centre too, which comes out at −3.43 eV, so neither is given as a value.", "Part of Np 6d lies far down, among the s bands, which pull its lower mark down to −10.3 eV, and can pull its centre too, which comes out at −3.14 eV, so neither is given as a value.", "Energies are from the Fermi level, and states are counted down to −12 eV, or −17 for Rb 4p, Tl 6s, Tl 6p, Np 6d, Te 5s and Te 5p. A shell may have gaps between its marks, so its centre is a mean and needn't be a level. Weight in a distant band can pull a mark far out, and the centre too.", "Within 1.5 eV of the Fermi level the density of states, per eV and atom and averaged over about 0.1 eV, is highest (1.80) at −0.75 eV. It stays above half of that from −0.93 to −0.48 eV. Unaveraged, it is under 0.002, as in a gap or a very light band, from about +0.77 to +1.17 eV.", "The remaining notes are on the crystal's structure and ground state.", "The magnetic order is undecided, since the lowest states are too close to rank with confidence.", "Spin–orbit coupling takes the ground state's density of states at the Fermi level from 0.25 to 0.44 per eV per atom."]}, "run_times": {"this_property": ["Our DFT code, r²SCAN+rVV10 single point with density of states (24 atoms, 96 k-points, 420-point k-mesh for the density of states, spin-polarised): 23 min on 32 vCPUs (Intel Xeon)."]}}